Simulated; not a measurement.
{"formula": "Ag2MnF6", "space_group": "P-3", "property": "band gap", "method": {"name": "HSE06, without phonons or spin–orbit coupling", "program": "dft", "known_error": "In our tests on 44 magnetic insulators of 3d metals, HSE06 missed the measured gap, mostly an edge of absorption, by 0.7 eV on average, and was usually too wide."}, "notes": ["The least direct gap is taken within one spin.", "HSE06's band edges were sought on its k-mesh, at points where the ground state's bands lie at or near their edges, and where its own levels pointed to a narrower gap. So a place that symmetry doesn't fix is usually taken from those bands, and is only rough.", "Excitations within a partly filled d shell can absorb light far below this gap.", "Coordinates of k are in the reciprocal axes of the conventional cell.", "The remaining notes are on the crystal's structure and ground state.", "r²SCAN+U can choose the wrong magnetic order, or give one to a crystal that really has none."], "values": {"band_gap_eV": 2.9, "gap_type": "indirect", "valence_top_at": "near k = (0.32, 0.33, 0.24)", "conduction_bottom_at": "L", "least_direct_gap_eV": 2.94, "least_direct_gap_at": "L", "sizes_of_the_largest_moments_within_atomic_spheres_μB": {"Mn": 2.59}}, "structure": {"cell": {"a": 5.402, "c": 4.648}, "sites": [["Ag", "2d", "1/3", "2/3", 0.3966], ["Mn", "1a", 0, 0, 0], ["F", "6g", 0.0691, 0.306, 0.7771]], "relaxed_in": "r²SCAN+U (U = 1.7 eV on Mn)", "starting_structure": "a calculated one, made by putting other elements into a structure from the Materials Project or the Crystallography Open Database and relaxing it with the learned potential PET-OMat"}, "ground_state": {"method": "r²SCAN+U", "program": "dft", "energy_above_hull_meV_per_atom": 0, "band_gap_eV": 1.62, "magnetic_order": "ferromagnetic", "kind_of_order_is_decided_in_this_method": false}, "notes_on_the_results": {"notes": ["Both edges belong to the majority spin.", "The remaining notes are on the crystal's structure and ground state.", "The crystal's relaxation began in space group C2/m with 9 atoms in the primitive cell, and didn't keep that symmetry, though it ended within 0.03 Å of some that it had lacked."]}, "run_times": {"this_property": ["HSE06 single point with band energies (9 atoms, 64 k-points, bands at 1 k-point, spin-polarised): 22 s on 16 vCPUs (AMD EPYC)."]}}